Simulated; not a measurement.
{"formula": "Mg2Au6Ga", "space_group": "P4_2/mnm", "property": "relaxed structure and formation energy", "method": {"name": "r²SCAN", "program": "dft", "known_error": "On alloys and other crystals with few anions or none in our tests, it missed measured formation enthalpies by 0.05 eV per atom and volumes by 1.5% on average. Its competing phases and elements may have used any of our builds. Put on one zero, their energies agreed within 0.13 meV per atom in nine of ten, but about one magnetic run in fifty ended in another state."}, "notes": ["A learned potential took the relaxation's first steps, and DFT finished it. No distortion of lower symmetry was looked for, except any that an order of spins or orbitals brings, so the crystal may be unstable against one.", "The values with spin–orbit coupling rest on a further run, with no atom moved. All the others leave it out.", "The hull is built from a list of measured and predicted phases of these elements, in the same method. Most of those were relaxed by a learned potential and then loosely by DFT, which in a few left the potential's cell as it was.", "In our tests the cohesive energies of 22 transition metals missed by 0.4 eV per atom on average, and a compound carries its elements' errors in proportion.", "The states at the Fermi level are averaged over about 0.1 eV.", "A label such as Au1 counts that element's sites, in the structure's order.", "The formation energy is relative to hcp Mg, fcc Au and α-Ga.", "Our list of phases has no other structure of this formula, so none was compared."], "structure": {"cell": {"a": 8.443, "c": 4.315}, "sites": [["Mg", "4f", 0.3002, 0.3002, 0], ["Au", "4g", 0.3705, 0.6295, 0], ["Au", "8i", 0.0273, 0.6726, 0], ["Ga", "2a", 0, 0, 0]], "relaxed_in": "r²SCAN", "before_relaxation": {"source": "a calculated one from the Alexandria database", "space_group": "P4_2/mnm", "cell": {"a": 8.51, "c": 4.393}, "sites": [["Mg", "4f", 0.2983, 0.2983, 0], ["Au", "4g", 0.3713, 0.6287, 0], ["Au", "8i", 0.0298, 0.6727, 0], ["Ga", "2a", 0, 0, 0]]}}, "values": {"formation_energy_eV_per_atom": -0.369, "energy_above_hull_meV_per_atom": 24, "cohesive_energy_eV_per_atom": 3.35, "band_gap_eV": 0.0, "states_at_fermi_level_per_eV_per_atom": 0.22, "unenhanced_sommerfeld_coefficient_mJ_per_K2_per_mol_of_atoms": 0.52, "density_g_per_cm3": 14.04, "volume_Å3_per_atom": 17.09, "magnetic_order": "none", "formation_energy_with_spin_orbit_eV_per_atom": -0.374, "band_gap_with_spin_orbit_eV": 0.0, "states_at_fermi_level_with_spin_orbit_per_eV_per_atom": 0.22, "dimensions_of_bonding": 3, "is_polar": false, "nearest_neighbours_Å": {"Au–Ga": 2.65, "Mg–Au": 2.77}, "neighbours": {"Mg": "10 Au at 2.77 to 2.97 Å and 2 Ga at 3.22 Å", "Au1": "2 Ga at 2.65 Å, 4 Mg (2 at 2.84 and 2 at 2.97 Å) and 7 Au (2 at 2.92, 4 at 3.03 and 1 at 3.09 Å)", "Au2": "1 Ga at 2.77 Å, 3 Mg (1 at 2.77 and 2 at 2.82 Å) and 8 Au at 2.92 to 3.03 Å [cuboctahedron]", "Ga": "8 Au (4 at 2.65 and 4 at 2.77 Å) and 4 Mg at 3.22 Å"}, "lowest_mixture_of_other_formulas": [{"formula": "MgAu3", "space_group": "Cmcm", "share_of_atoms": 0.667, "formation_energy_eV_per_atom": -0.408, "structure_is_from": "the Materials Project"}, {"formula": "MgAu2Ga", "space_group": "P6_3/mmc", "share_of_atoms": 0.222, "formation_energy_eV_per_atom": -0.438, "structure_is_from": "the Materials Project"}, {"formula": "AuGa", "space_group": "Pnma", "share_of_atoms": 0.111, "formation_energy_eV_per_atom": -0.219, "structure_is_from": "the Materials Project"}], "energy_above_that_mixture_meV_per_atom": 24}, "notes_on_the_results": {"notes": ["The relaxed crystal is itself among the listed phases, one from Alexandria.", "No lower state came from starting with parallel spins."]}, "run_times": {"relaxation_and_ground_state": ["The learned potential PET-MAD, first guess at the structure, which DFT may not use (18 atoms): 13 s on 4 vCPUs (Intel Xeon).", "r²SCAN single point, 5 runs (18 atoms): from 20 s (32 k-points, spin-polarised) to 1.7 min (300 k-points) on 4 vCPUs, summing to 3.7 min.", "r²SCAN relaxation (18 atoms, 160 k-points, 4 steps): 25 s on 4 vCPUs (AMD EPYC 9R45).", "r²SCAN relaxation (18 atoms, 300 k-points, 4 steps): 12 s on 16 vCPUs (AMD EPYC).", "r²SCAN single point with band energies (18 atoms, 160 k-points, bands at 84 k-points): 62 s on 4 vCPUs (Intel Xeon 6975P-C).", "r²SCAN single point with density of states (18 atoms, 64 k-points, 512-point k-mesh for the density of states): 59 s on 4 vCPUs (Intel Xeon Platinum 8488C).", "r²SCAN+SOC single point with density of states (18 atoms, 64 k-points, 512-point k-mesh for the density of states): 1.7 min on 4 vCPUs (AMD EPYC 9R45).", "Together these used 35 vCPU-minutes."]}}